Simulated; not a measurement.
{"formula": "NaLi2YBi2", "space_group": "P-3m1", "property": "orbital make-up of the electronic states", "method": {"name": "r²SCAN, with Löwdin's projections of the states", "program": "our DFT code", "known_error": "In our tests on 61 crystals, our DFT code and VASP agreed within 0.05 eV on a centre and 1 point on a share nine times in ten, but another choice of orbitals often changes a share by 10 to 60% of itself, and typically moves a centre by 0.1 eV, or by 0.3 for an early metal's d and 0.7 for a metal's p."}, "notes": ["Our DFT code projects the states on free atoms' orbitals, made orthogonal by Löwdin's method, and our own script averages over energy, so counts and shares are approximate.", "A shell's centre is the mean energy of the middle 80% of its filled states, over all its element's atoms, and its marks are the means around their 10% and 90% points. Its count includes its share of the bonds, so a formally empty shell has one too.", "Energies are from the valence-band top, and states are counted down to −17 eV. A shell may have gaps between its marks, so its centre is a mean and needn't be a level. Weight in a distant band can pull a mark far out, and the centre too.", "The shares of the highest filled and the lowest empty state are means over any states that are degenerate with them. Those within 0.3 eV can differ, since a flatter band nearby can outweigh that state.", "The rest of the states lies in shells that aren't named, such as most elements' outer s, or in no orbital, as between the atoms. Most metals' empty p shells aren't projected on, so their neighbours' counts and shares take in part of that weight.", "The d shell of Y is wide enough to take in part of the neighbours' states, so its weight in the filled states can be too high.", "These states are calculated without spin–orbit coupling, which would split Bi 6p, and could mix or swap the make-up of the band edges.", "The remaining notes are on the crystal's structure and ground state.", "Without spin–orbit coupling, the gap in r²SCAN of a compound of Pb, Bi or Po can be far wider than the real one, as it is in PbTe and Bi₂Te₃.", "With spin–orbit coupling a gap in r²SCAN is usually too narrow, so it needn't be nearer the real one than the gap without."], "structure": {"cell": {"a": 4.717, "c": 7.534}, "sites": [["Na", "1a", 0, 0, 0], ["Li", "2d", "1/3", "2/3", 0.1667], ["Y", "1b", 0, 0, 0.5], ["Bi", "2d", "1/3", "2/3", 0.7387]], "relaxed_in": "r²SCAN", "starting_structure": "a calculated one, made by putting other elements into a structure from the Materials Project or the Crystallography Open Database and relaxing it with the learned potential PET-OMat"}, "values": {"filled_shells": {"Y 4d": {"electrons_per_atom": 1.9, "centre_eV": null, "lower_mark_eV": null, "upper_mark_eV": -1.5}, "Bi 6s": {"electrons_per_atom": 1.7, "centre_eV": -11.1, "lower_mark_eV": -11.4, "upper_mark_eV": -10.3}, "Bi 6p": {"electrons_per_atom": 4.4, "centre_eV": -2.58, "lower_mark_eV": -3.9, "upper_mark_eV": -1.4}}, "shares_within_0.3_eV_of_the_valence_band_top_percent": {"Bi 6p": 92, "Y 4d": 4, "Bi 6s": 1, "the rest": 4}, "shares_within_0.3_eV_of_the_conduction_band_bottom_percent": {"Y 4d": 74, "Bi 6p": 8, "Bi 6s": 1, "the rest": 16}, "shares_of_the_highest_filled_state_percent": {"Bi 6p": 96, "Bi 6s": 1, "the rest": 3}, "shares_of_the_lowest_empty_state_percent": {"Y 4d": 83, "Bi 6p": 4, "the rest": 13}}, "ground_state": {"method": "r²SCAN", "program": "our DFT code", "energy_above_hull_meV_per_atom": 0, "magnetic_order": "none"}, "notes_on_the_results": {"notes": ["Part of Y 4d lies far down, among the s bands, which pull its lower mark down to −7.8 eV, and can pull its centre too, which comes out at −2.64 eV, so neither is given as a value.", "The remaining notes are on the crystal's structure and ground state.", "Spin–orbit coupling takes the ground state's density of states at the Fermi level from 0.00 to 0.07 per eV per atom."]}, "run_times": {"this_property": ["Our DFT code, r²SCAN single point with density of states (6 atoms, 196 k-points, 1,568-point k-mesh for the density of states): 10 s on 16 vCPUs (Intel Xeon)."]}}